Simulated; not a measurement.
{"formula": "SrTe2F11", "space_group": "Ibam", "property": "refractive index and optical absorption", "method": {"name": "r²SCAN by independent particles, moved to HSE06's gap, without excitons, local fields, phonons or spin–orbit coupling", "program": "dft", "known_error": "We have no test on magnets, and in our tests on 54 other crystals with direct gaps over 1.2 eV, it missed the refractive index measured below the gap by 3% on average."}, "notes": ["The onsets share the error of HSE06's gap. We have no test on such magnets, and in our tests on 44 magnetic insulators of 3d metals HSE06 missed the measured gap by 0.7 eV on average.", "The remaining notes are on the crystal's structure and ground state.", "r²SCAN can choose the wrong magnetic order, or give one to a crystal that really has none."], "caution": "Some of these results are doubtful; see the notes after them.", "structure": {"cell": {"a": 8.895, "b": 10.086, "c": 10.804}, "sites": [["Sr", "4a", 0, 0, 0.25], ["Te", "8j", 0.1592, 0.3229, 0], ["F", "4d", 0.5, 0, 0], ["F", "8j", 0.1704, 0.7137, 0], ["F", "16k", 0.0944, 0.1955, 0.1319], ["F", "16k", 0.2239, 0.0789, 0.3749]], "relaxed_in": "r²SCAN", "starting_structure": "a calculated one from the Alexandria database"}, "values": {"refractive_index_at_long_wavelengths": 1.8, "electronic_permittivity": 3.23, "refractive_index_at_589_nm": 3.28, "refractive_index_at_589_nm_by_polarisation": {"along a": 2.87, "along b": 4.66, "along c": 1.54}, "birefringence_at_long_wavelengths": 0.48, "birefringence_at_589_nm": 3.122, "abbe_number": null, "onset_of_direct_absorption_at_1_per_μm_eV": 1.42, "onset_above_band_gap_eV": 0.06, "onset_of_direct_absorption_at_10_per_μm_eV": 2.14, "direct_absorption_at_589_nm_per_μm": 1.1, "efficiency_of_an_ideal_solar_cell_0.5_μm_thick_by_direct_absorption_percent": 16.2}, "ground_state": {"method": "r²SCAN", "program": "dft", "energy_above_hull_meV_per_atom": 92, "magnetic_order": "antiferromagnetic"}, "notes_on_the_results": {"notes": ["Every transition is moved up by 0.75 eV, which makes the least direct gap 1.36 eV, as in HSE06. That is also its band gap.", "The transition across r²SCAN's least direct gap is forbidden or nearly so: its Kane energy 2|p|²/m is under 0.01 eV. No transition at that point up to 3.0 eV higher has a mean Kane energy of 1 eV.", "The polarisations' onsets lie close together: their spread, from where one reaches 1 per μm to where all do, is 0.03 eV.", "Up to 8 eV, the mean ε₂, smoothed by 0.1 eV, has 5 peaks, of which the lowest in energy and the most prominent are 0.66 at 1.5 eV, 9.6 at 2.3 eV, 1.9 at 6.5 eV and 3.1 at 7.7 eV.", "Light of 589 nm lies above the direct gap, so the index there is the real part of a complex one, which we haven't tested and which can change fast with the wavelength. The mean index doesn't rise from 656 nm to 486, where it is 2.26 and 0.14, so it has no Abbe number.", "Sunlight (AM1.5G) offers 34.4 mA/cm² above the band gap of 1.36 eV, of which a film 500 nm thick on a mirror, with no reflection at its front, absorbs 16.8. With only the radiative loss of a perfect absorber with that gap, a film's efficiency would be 16.2%. That is as uncertain as the absorption near the edge.", "The shift exceeds the gap that it corrects, so the strength of the absorption near the edge is uncertain. Where that absorption is strong, the index is uncertain too, even at long wavelengths. In a magnet one shift for all transitions is crude, and those within an ion's own shell, which colour many such crystals, are missing. If p, d or f levels of Te form a band edge, spin–orbit coupling mixes them, which can brighten a weak or forbidden transition, though not one that parity forbids.", "The remaining notes are on the crystal's structure and ground state.", "Where a spin is spread over several atoms, as here, the gap in r²SCAN was typically about half of HSE06's in our tests.", "By the formula's charges, its Te has a partly filled s shell, so in the real crystal those ions may split into two valences, and have no moments. In our tests the lowest forms of BaBiO₃, SrBiO₃ and BiO₂ had two Bi sites and no moments."]}, "run_times": {"this_property": ["HSE06 single point with band energies (56 atoms, 4 k-points, bands at 6 k-points, spin-polarised): 74 s on 32 vCPUs (AMD EPYC).", "r²SCAN single point with independent-particle optics (56 atoms, 48 k-points, 24-point k-mesh for the optics, 451 bands, k·p interpolation between the k-points, spin-polarised): 2.5 min on 16 vCPUs (AMD EPYC).", "r²SCAN single point with independent-particle optics (56 atoms, 48 k-points, 1 k-point for the optics, 95 empty bands, spin-polarised): 1.8 min on 16 vCPUs (AMD EPYC).", "Together these used 1.8 vCPU-hours."]}}